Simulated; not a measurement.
{"formula": "IrAsTe", "space_group": "P2_1/c", "property": "Bader charges", "method": {"name": "r²SCAN, with Bader's analysis of the density", "program": "our DFT code", "known_error": "In our tests on over 100 crystals, our DFT code's and VASP's mean charges of an element differed by 0.01 e in the median, and by about 0.3 e at most, in perchlorates, where our DFT code's match a calculation with all the electrons."}, "notes": ["A Bader charge is not an oxidation state: in a salt it's usually smaller, and in an alloy it also counts how the atoms share the space.", "Our own script averages the atoms' charges, and gives any maximum of the density on a bond between two like atoms of a non-metal or metalloid to those atoms.", "The values leave out spin–orbit coupling."], "caution": "The crystal's structure or ground state is in some doubt; see the notes after the results.", "structure": {"cell": {"a": 6.434, "b": 6.204, "c": 6.414, "beta": 104.33}, "sites": [["Ir", "4e", 0.2358, 0.0129, 0.2457], ["As", "4e", 0.134, 0.1303, 0.8641], ["Te", "4e", 0.3481, 0.624, 0.1519]], "relaxed_in": "r²SCAN", "starting_structure": "a calculated one from the Alexandria database"}, "values": {"mean_charges_e": {"Ir": -0.31, "As": 0.12, "Te": 0.19}, "mean_basin_volumes_Å3": {"Ir": 19.6, "As": 18.3, "Te": 24.1}}, "ground_state": {"method": "r²SCAN", "program": "our DFT code", "energy_above_hull_meV_per_atom": 7, "magnetic_order": "none"}, "notes_on_the_results": {"notes": ["The remaining notes are on the crystal's structure and ground state.", "The crystal lies 7 meV per atom above another structure of this formula, one from the Materials Project in space group P2_13.", "In r²SCAN, a gap as narrow as this crystal's is often half the real one, or less."]}, "run_times": {"this_property": ["Our DFT code, r²SCAN single point with Bader charges (12 atoms, 150 k-points): 43 s on 4 vCPUs (AMD EPYC)."]}}